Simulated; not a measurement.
{"formula": "CaGaIrO6", "space_group": "P-31c", "property": "electric field gradients and quadrupole couplings", "method": {"name": "r²SCAN", "program": "dft", "known_error": "These runs use the DFT code's usual PAW data, as the ground state did."}, "notes": ["The gradients are for atoms at rest. Vzz is the tensor's principal value of largest size. A coupling is the size of eQVzz/h, for the isotope's tabulated quadrupole moment Q (Stone, IAEA, INDC(NDS)-0833, 2021).", "Spin–orbit coupling is left out, which can move the gradients at and beside Ir. In our tests it moved some heavy elements' by next to nothing, and Bi's in Bi₂Se₃ by over half.", "The gradient at Ir depends on how its open d shell is filled, which spin–orbit coupling, left out here, can change. In our tests on four salts of Fe with nearly degenerate d orbitals, the splittings were mostly 1.6 to 3 times too large.", "The remaining notes are on the crystal's structure and ground state.", "Without a U, r²SCAN can turn an insulating oxide or halide with moments into a metal.", "The magnetic orders were compared without spin–orbit coupling, which is strong on Ir, and can change which is lowest.", "r²SCAN can give a metal moments that are too large, or that the real one lacks, and can choose the wrong order."], "caution": "Some of these results are doubtful; see the notes after them.", "structure": {"cell": {"a": 5.109, "c": 9.971}, "sites": [["Ca", "2b", 0, 0, 0], ["Ga", "2c", "1/3", "2/3", 0.25], ["Ir", "2d", "2/3", "1/3", 0.25], ["O", "12i", 0.0109, 0.373, 0.6447]], "relaxed_in": "r²SCAN", "starting_structure": "a calculated one from the Alexandria database"}, "values": {"sites": {"Ca": {"Vzz_1e21_V_per_m2": -1.28, "asymmetry": 0.58, "isotope": "43Ca", "quadrupole_coupling_size_MHz": 1.26, "highest_NQR_line_MHz": 0.261}, "Ga": {"Vzz_1e21_V_per_m2": 1.88, "asymmetry": 0.58, "isotope": "69Ga", "quadrupole_coupling_size_MHz": 7.76, "highest_NQR_line_MHz": 4.09}, "Ir": {"Vzz_1e21_V_per_m2": 9.17, "asymmetry": 0.55, "Vzz_axis": "towards a neighbouring O", "isotope": "191Ir", "quadrupole_coupling_size_MHz": 181, "highest_NQR_line_MHz": 94.9}, "O": {"Vzz_1e21_V_per_m2": 5.99, "asymmetry": 0.26, "isotope": "17O", "quadrupole_coupling_size_MHz": 3.71, "highest_NQR_line_MHz": 1.1}}}, "ground_state": {"method": "r²SCAN", "program": "dft", "energy_above_hull_meV_per_atom": 85, "magnetic_order": "antiferromagnetic"}, "notes_on_the_results": {"notes": ["By Löwdin's projections in the DFT code, Ir's d orbitals hold 6.45 electrons, and dxy + dx²−y² − (dxz + dyz)/2 − dz² is +0.14, with z along the axis of Vzz. These counts move charge from anions to cations, so they compare only between sites with like neighbours, and to about 0.03 electron. A positive imbalance makes Vzz more positive, but uneven p orbitals, which aren't counted, often outweigh it.", "The gradient at Ir is less sure than the known error says.", "At Ca, Ga and O, a coarser mesh of k-points may change the gradient by up to a quarter, or by 0.04 × 10²¹ V/m² where it is small.", "The gradients are those of the magnetic state, whose order, uneven filling of the orbitals or slight distortion can give a site a gradient or an asymmetry that the structure's symmetry forbids. Where it makes a site's atoms differ, the largest is given. Vzz runs from +5.04 to +5.99 at O. An NQR line leaves out the hyperfine field of that order, which would split it.", "The remaining notes are on the crystal's structure and ground state.", "In its magnetic order, a distortion strains the crystal by up to 0.6% and shifts atoms by up to 0.03 Å, which is averaged out in the structure that is given."]}, "run_times": {"this_property": ["r²SCAN single point with electric field gradients (36 atoms, 224 k-points, spin-polarised): 43 s on 16 vCPUs (Intel Xeon).", "r²SCAN single point with electric field gradients on a coarser k-mesh as a check (36 atoms, 108 k-points, spin-polarised): 68 s on 16 vCPUs (Intel Xeon).", "r²SCAN single point (36 atoms, 224 k-points, spin-polarised): 1.8 min on 16 vCPUs (AMD EPYC).", "Together these used 59 vCPU-minutes."]}}